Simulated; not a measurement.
{"formula": "KNaWCl6", "space_group": "P-31c", "property": "a calculation that gave no result", "of": {"calculation": "magnetocrystalline anisotropy", "settings": {"functional": "r2SCAN", "self-consistent": false}}, "method": {"name": "magnetocrystalline anisotropy, for the crystal as relaxed in r²SCAN+U+rVV10 (U = 3 eV on W)", "program": "dft"}, "notes": ["The remaining notes are on the crystal's structure and ground state.", "The magnetic orders were compared without spin–orbit coupling, which is strong on W, and can change which is lowest.", "r²SCAN+U+rVV10 can choose the wrong magnetic order, or give one to a crystal that really has none."], "caution": "The crystal's structure or ground state is in some doubt; see the notes after the results.", "structure": {"cell": {"a": 6.817, "c": 12.649}, "sites": [["K", "2b", 0, 0, 0], ["Na", "2c", "1/3", "2/3", 0.25], ["W", "2d", "2/3", "1/3", 0.25], ["Cl", "12i", 0.0407, 0.3858, 0.6398]], "relaxed_in": "r²SCAN+U+rVV10 (U = 3 eV on W)", "starting_structure": "a calculated one from the Alexandria database"}, "ground_state": {"method": "r²SCAN+U+rVV10", "program": "dft", "energy_above_hull_meV_per_atom": 38, "magnetic_order": "ferromagnetic", "kind_of_order_is_decided_in_this_method": false}, "notes_on_the_results": {"notes": ["The anisotropy is not settled, since the spins' response to spin–orbit coupling could not be solved in second variation. Self-consistent runs, which don't need that response, weren't made.", "The remaining notes are on the crystal's structure and ground state.", "The magnetic order is undecided, since the lowest states are too close to rank with confidence.", "The gap depends on the order: in r²SCAN+U+rVV10 and on the same k-points, another state, with opposed spins and no net moment, has a gap that is 0.20 eV wider.", "The gap in r²SCAN+U+rVV10 may be too narrow, but a U on Mo or W can also open a gap in a crystal that is really a metal."]}, "run_times": {"this_calculation": ["r²SCAN single point with force-theorem magnetic anisotropy, stopped by an error (18 atoms, 32 k-points, spin-polarised): 33 s on 16 vCPUs (Intel Xeon).", "r²SCAN single point, 2 runs (18 atoms, spin-polarised): 49 s (32 k-points) and 51 s (48 k-points) on 4 vCPUs (Intel Xeon).", "pymatgen, Ewald sums of magnetic dipoles: 1 s on 4 vCPUs (Intel Xeon).", "Together these used 16 vCPU-minutes."]}}